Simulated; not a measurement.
{"property": "migration barrier of a dopant or an impurity", "host": "CdTe", "host_structure": "zinc-blende", "guest": "O", "defect": "interstitial O", "charge": 0, "unpaired_electrons": 0, "choice_of_charge": "A rough first look in r²SCAN tried the charges +2, 0 and −2, and set aside +2, for which it had no lowest form that held its carriers. This one was taken as the lowest of the rest over part of the gap. It needn't be the stable one at a given Fermi level.", "definition": "The highest point of the lowest path that was found on which the guest can travel without end in at least one direction, counted from the defect's lowest form (a form is a relaxed local minimum), at a fixed charge and spin. As for diffusion in equilibrium, the path needn't pass through that form, though a guest that starts there has to get out of it first. The guest may take a host atom's site while that atom stays beside it (within 3.3 Å for the lowest form, unless the path has a lower one, and about 4.7 Å on the way, or 0.3 Å more in the larger cell). It leaves out the energy to form the defect, and any trapping at others.", "method": "Plane-wave PAW DFT in our DFT code, on the host's r²SCAN lattice, with the supercell fixed and all atoms free. Forms were relaxed from many starts and joined by climbing-image elastic bands, in r²SCAN at 420 eV, in 64 sites with 2×2×2 k-points. The search then went on from its low forms and hops in 128 sites with one mean-value k-point. In all it took 69 relaxations and 46 bands in r²SCAN. r²SCAN's barrier is from single points on the deciding structures, at 520 eV with 2×2×2 k-points. HSE06's adds to each of those the change from r²SCAN to HSE06 in the 64-site cell, where both relaxed the forms and the bands. HSE06 had no search of its own. The barrier has no spin polarisation. Single points at 420 eV, with the searches' k-points, then tested the lowest form and the highest saddle against r²SCAN's triplet and, if that lay under 2.5 eV above, against a start with opposite spins. Warnings about magnetism can come from those. There is no zero-point, thermal, spin–orbit or added dispersion term.", "known_errors": "Against measured barriers of interstitials, r²SCAN missed 13 in covalent semiconductors, mostly silicon, by 0.11 eV on average (at worst 0.75 too low); 5 of H, Li and He in TiO₂, SnO₂ and In₂O₃ by 0.42 eV on average (at worst 1.15 too low); and 10 loosely measured ones, most in nitrides, by 0.43 eV on average (at worst 1.15 too low). HSE06 did about as well. None was of a halogen or in HfO₂, ZrO₂ or Al₂O₃, and a measured barrier can include trapping or be along a harder direction. The search can miss a lower form or path. A second one, with other random starts and twice the effort, moved 3 of 97 barriers by over 0.1 eV. VASP, on the same structures, came within 0.02 eV of 18 r²SCAN barriers of closed-shell defects in hosts with a gap, on average, and 0.11 at worst.", "migration_barrier_eV": {"r2SCAN": 0.93, "HSE06": 1.06}, "r2SCAN_barrier_is_for_travel": "in all three dimensions", "directions": {"about": "These are r²SCAN's as relaxed, and those by extent count from form A. Directions and planes are in the conventional cell, and stand for their equivalents, which together may span more dimensions than one path does. All but the lowest had a lighter search, and so are upper bounds.", "r2SCAN_barriers_by_extent_of_travel_eV": {"in all three dimensions": 0.89}}, "path": {"about": "Structures and energies here are r²SCAN's as relaxed, before the final single points, and energies count from form A. A letter stands for all of a form's copies by symmetry, and a hop may be taken either way. Up to five of the lowest forms are listed, with those on the path. Other atoms than those named may lie well off their sites. A hop's end can differ from its form's energy, since with few k-points the copies do, and since nearly alike structures count as one form.", "forms": {"A": {"r2SCAN_energy_eV": 0.0, "is": "O between the sites. Nearest to the guest are 1 Te at 1.92 Å and 1 Cd at 2.12 Å."}, "B": {"r2SCAN_energy_eV": -0.08, "is": "O between the sites. Nearest to the guest are 1 Te at 1.91 Å and 1 Cd at 2.12 Å."}, "C": {"r2SCAN_energy_eV": 0.03, "is": "O between the sites. Nearest to the guest are 1 Te at 1.98 Å and 2 Cd at 2.17 to 2.36 Å."}}, "hops": [{"hop": 1, "between": ["B", "B"], "largest_moves": "O by 1.6 Å", "r2SCAN_energies_along_it_eV": [0.01, 0.14, 0.89, 0.35, 0.0, -0.05], "is_the_highest": true}, {"hop": 2, "between": ["B", "A"], "largest_moves": "O by 2.5 Å", "r2SCAN_energies_along_it_eV": [0.01, 0.01, 0.02, 0.03, 0.12, -0.01, -0.07]}, {"hop": 3, "between": ["A", "B"], "largest_moves": "O by 1.1 Å", "r2SCAN_energies_along_it_eV": [0.01, 0.01, 0.02, 0.03, 0.04]}], "a_sequence_of_hops_that_repeats": [1, 2, 3], "at_the_highest_saddle": "Nearest to the guest are 1 Cd at 2.12 Å and 2 Te at 2.26 to 2.28 Å."}, "r2SCAN_as_relaxed_by_sites_in_the_supercell_eV": {"64": 0.93, "128": 0.98, "64, for the larger cell's form and saddle": 0.92}, "structures": {"about": "The cells are the host's r²SCAN ones. The atoms are those within 4.5 Å of the guest, in Å from it, as r²SCAN relaxed them. The saddle needn't lie beside the lowest form.", "space_group": "F-43m (216)", "conventional_cell_ang": [[6.557, 0.0, 0.0], [0.0, 6.557, 0.0], [0.0, 0.0, 6.557]], "supercell_ang": [[0.0, 13.115, 13.115], [13.115, 0.0, 13.115], [13.115, 13.115, 0.0]], "lowest_form": ["O 0.00 0.00 0.00", "Te 1.63 0.54 -0.85", "Cd -0.43 -1.62 1.30", "Cd -0.21 2.05 -2.41", "Te -1.96 0.15 2.88", "Te -1.91 -3.18 -0.53", "Cd 3.14 1.90 1.14", "Te -1.82 3.45 -0.55", "Cd -3.42 1.77 1.09", "Cd 3.06 -1.54 -2.20", "Te -1.82 0.20 -3.81", "Cd -3.44 -1.44 -2.13", "Te 1.47 -3.08 2.73"], "highest_saddle": ["O 0.00 0.00 0.00", "Cd 0.01 2.12 -0.01", "Te 1.59 -0.25 1.58", "Te -1.60 -0.26 -1.61", "Cd 0.01 -1.83 3.28", "Cd 3.29 -1.82 0.00", "Cd -3.29 -1.83 -0.02", "Cd 0.00 -1.83 -3.30", "Te -1.74 3.31 1.73", "Te 1.75 3.31 -1.76", "Te -1.65 -3.44 1.64", "Te 1.65 -3.44 -1.66"]}, "warnings_in_any_run_including_those_set_aside": {"cutoff_below_recommended": "The cutoff of 420 eV is below the recommended 500 eV.", "lost_moment": "An atom or the cell lost its initial magnetic moment.", "changed_spin": "The magnetic moment of an atom or the cell changed by 0.2 Bohr magnetons between two SCF runs.", "barrier_in_doubt": "The path is highest at an end point, so it has no barrier, to the accuracy of force_tolerance.", "neb_end_point": "The last end point has a residual force of 0.0624 eV/Å, so the barrier from this end point is underestimated."}, "run_times": ["a first look at one charge, with several r²SCAN relaxations side by side, in our DFT code (65 atoms): 2,159 s on 16 vCPUs (AMD EPYC).", "a stretch of the search, which is many r²SCAN relaxations and elastic bands, in our DFT code, 7 runs (65 to 129 atoms): 1,553 to 6,588 s each on 16 vCPUs (AMD EPYC).", "r²SCAN single point, in our DFT code, 2 runs (65 atoms): 137 to 180 s each on 16 vCPUs (AMD EPYC).", "r²SCAN single point, at the higher cutoff and on the finer mesh, in our DFT code, 5 runs (129 atoms): 238 to 396 s each on 16 vCPUs (AMD EPYC).", "relaxations in r²SCAN and then in HSE06, in our DFT code, 3 runs (65 atoms): 751 to 963 s each on 16 vCPUs (AMD EPYC).", "elastic bands in r²SCAN and then in HSE06, with their ends' relaxations, in our DFT code, 2 runs (65 atoms): 1,261 to 1,988 s each on 32 vCPUs (AMD EPYC).", "HSE06 single point, in our DFT code (65 atoms): 732 s on 16 vCPUs (AMD EPYC).", "r²SCAN single points that test a closed shell against spin-polarised states, in our DFT code (129 atoms): 835 s on 16 vCPUs (AMD EPYC).", "r²SCAN and HSE06 single points that test a closed shell against spin-polarised states, in our DFT code, 2 runs (65 atoms): 3,759 to 3,862 s each on 16 vCPUs (AMD EPYC)."]}